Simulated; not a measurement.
{"material": "CuAl₂ on 4H-SiC(0001)", "family": "contacts to silicon carbide", "design": {"semiconductor": "4H-SiC", "face": "(0001)", "contact": "CuAl2"}, "name": "CuAl₂ on 4H-SiC(0001)", "semiconductor": "4H-SiC", "semiconductor_face": "(0001)", "contact": "CuAl2", "contact_structure": "relaxed from COD 9012196", "contact_space_group": "I4/mcm", "spin": "none, so any magnetic order is left out", "terminating_element": null, "segregated_element": null, "method": "Periodic cells of alternating semiconductor and contact, each with two interfaces and its own orientation of the contact, which takes the strain. The learned potential PET-MAD chose each cell's endings and arrangement. Our DFT code then relaxed all but the semiconductor's middle in r²SCAN (PAW, 480 eV). A barrier joins r²SCAN's Fermi level to the bulk's HSE06 band edges through the electrostatic potential in that middle, with spin–orbit coupling in the valence edge. It is the named face's, and the interface energy is the mean of that face's and the opposite one's. The interface energy is against the bulk semiconductor and the strained contact, whose strain energy is the learned potential's, at the chemical potentials given, which are in the middle of any range that is left free, and against the pure element for any added atoms. That with no reservoir has each cell at the potentials that favour it least, of those that the two crystals allow. A relaxation has settled once its forces are under 0.12 eV/Å and the next step promises under 0.03 eV, or once they are under 0.35 eV/Å and two steps have gained under 0.03 eV.", "check_against_measurements": {"summary": "This method failed its comparison with measurements on such contacts. Against 8 published barriers of cleanly laid or reacted contacts on bare 6H-SiC, it was 0.39 eV off (root mean square), and 0.18 eV too high on average. Seven more, on oxygen-covered 3C-SiC, were 0.71 eV too low. Over all 15, the difference between two contacts was 0.51 eV off, which is worse than the 0.41 eV of predicting none, and had the right sign in only 12 of 23 pairs that differ by 0.2 eV or more. Most compounds, and interface energies, are unchecked. The calculated gaps are 0.11 to 0.14 eV under the measured ones in Hara's thesis (Kyoto University). So these values are this method's, and aren't known to be a real contact's.", "properties": {}}, "notes": ["on this polar face the barrier is rough, as the potential's slope in the semiconductor's middle is followed in a straight line to the face", "every interface is clean and at 0 K; the search lets the outer 3 to 4 Å of each crystal mix, which for a reactive metal can take up most or all of the contact, as that may be only 11 Å thick", "the search is short and can miss the lowest arrangement, and the barriers have no image lowering or band bending", "the k-mesh is shifted to leave out the zone's centre, so states at a band's very edge aren't sampled; a negative barrier means that the Fermi level lies in the band, and its size is rough", "VASP supplied the band edges' small steps from the k-mesh to the true extrema, and the spin–orbit shift", "the search could add or remove outer atoms, so the element that meets the contact needn't be the one that usually ends this face"], "electron_barrier_eV": 1.38, "hole_barrier_eV": 1.76, "hse06_band_gap_eV": 3.14, "interface_energy_J_per_m2": 1.45, "interface_energy_with_no_reservoir_J_per_m2": 1.52, "values_are": "means over the cells", "cells_without_a_result": 0, "barrier_standard_error_eV": 0.19, "barrier_standard_error_is": "from the 0.27 eV by which such a contact's cells usually scatter", "chemical_potentials_against_the_elements_eV": {"Si": -0.36, "C": -0.36, "Cu": -0.24, "Al": -0.12}, "cells": [{"contact_face": "(110)", "contact_strains_percent": [-2.1, -4.0], "area_angstrom2": 57.4, "formula": "C64Al40Cu18Si63", "electron_barrier_eV": 1.43, "hole_barrier_eV": 1.71, "interface_energy_J_per_m2": 1.53, "rough_electron_barrier_at_the_opposite_face_eV": 2.04, "k_mesh": [4, 4, 1], "largest_force_eV_per_angstrom": 0.07, "relaxation_settled": true, "thickest_mixed_layer_angstrom": 0.0, "contact_atoms": 58, "contact_atoms_over_3.6_angstrom_from_the_semiconductors": 43, "structure_from_the_learned_potential": {"lattice_angstrom": [[-1.538, 7.991, 0.0], [-6.152, -5.327, 0.0], [1.549, 2.257, 37.708]], "species": ["Al", "Al", "Al", "Cu", "Cu", "Cu", "Cu", "Cu", "Al", "Cu", "Al", "Al", "Al", "Al", "Al", "Al", "Al", "C", "C", "C", "C", "C", "C", "C", "Si", "Si", "Si", "Si", "Si", "Si", "Si", "C", "C", "C", "C", "C", "C", "C", "Si", "Si", "Si", "Si", "Si", "Si", "Si", "C", "C", "C", "C", "C", "C", "C", "Si", "Si", "Si", "Si", "Si", "Si", "Si", "C", "C", "C", "C", "C", "C", "C", "Si", "Si", "Si", "Si", "Si", "Si", "Si", "C", "C", "C", "C", "C", "C", "C", "Si", "Si", "Si", "Si", "Si", "Si", "Si", "C", "C", "C", "C", "C", "C", "C", "Si", "Si", "Si", "Si", "Si", "Si", "Si", "C", "C", "C", "C", "C", "C", "C", "Si", "Si", "Si", "Si", "Si", "Si", "Si", "C", "C", "C", "C", "C", "C", "C", "Si", "Si", "Si", "Si", "Si", "Si", "Si", "C", "C", "C", "C", "C", "C", "C", "Si", "Si", "Si", "Si", "Si", "Si", "Si", "C", "Al", "Al", "Al", "Al", "Al", "Al", "Al", "Al", "Cu", "Cu", "Cu", "Cu", "Cu", "Cu", "Al", "Al", "Al", "Al", "Al", "Al", "Al", "Al", "Al", "Al", "Al", "Al", "Cu", "Cu", "Cu", "Cu", "Cu", "Cu", "Al", "Al", "Al", "Al", "Al", "Al", "Al", "Al", "Al"], "cartesian_positions_angstrom": [[-5.342, -3.307, -15.298], [-1.414, 5.943, -14.754], [-3.839, 1.103, -14.983], [-2.949, 3.237, -14.125], [-1.262, 1.336, -14.127], [-5.999, 2.655, -14.132], [-4.392, -1.095, -14.078], [-1.921, -0.97, -14.087], [-4.601, 4.863, -14.092], [-6.728, -1.556, -14.002], [-5.949, 0.21, -12.452], [-1.639, 7.881, -12.42], [-2.708, 5.263, -12.378], [-3.13, 0.211, -12.356], [-5.024, -2.809, -12.398], [-4.493, 2.61, -12.291], [-1.668, 2.585, -12.171], [-6.145, 0.011, -10.428], [-0.009, -0.009, -10.404], [-3.058, 5.316, -10.411], [-4.645, -2.68, -10.423], [-3.072, -0.001, -10.374], [-4.612, 2.674, -10.335], [-1.543, 2.66, -10.257], [-4.622, -0.894, -9.82], [-4.618, 4.452, -9.816], [-1.538, -0.897, -9.8], [-6.158, 1.776, -9.792], [-1.522, 4.453, -9.766], [-6.154, -3.574, -9.755], [-3.09, 1.768, -9.724], [-4.619, -0.895, -7.9], [-1.539, -0.891, -7.888], [-4.613, 4.448, -7.897], [-6.156, 1.772, -7.884], [-1.531, 4.449, -7.869], [-6.146, -3.565, -7.863], [-3.083, 1.769, -7.844], [-3.078, -1.775, -7.261], [-3.077, 3.558, -7.251], [-6.149, -1.781, -7.25], [-6.142, 3.547, -7.251], [-1.539, 6.22, -7.246], [-4.623, 0.877, -7.248], [-1.538, 0.88, -7.24], [-1.536, 0.885, -5.344], [-3.076, 3.555, -5.349], [-6.15, -1.777, -5.349], [-1.539, 6.217, -5.346], [-3.077, -1.775, -5.355], [-4.618, 0.883, -5.347], [-6.147, 3.55, -5.349], [-6.149, -3.554, -4.729], [-1.537, 4.44, -4.729], [-4.614, -0.89, -4.728], [-6.151, 1.775, -4.727], [-1.539, -0.89, -4.727], [-3.077, 1.775, -4.731], [-4.613, 4.441, -4.729], [-6.152, -3.552, -2.836], [-1.538, 4.44, -2.836], [-4.614, -0.888, -2.836], [-6.152, 1.776, -2.836], [-1.538, -0.888, -2.836], [-3.076, 1.776, -2.836], [-4.614, 4.44, -2.836], [-4.614, -2.664, -2.205], [-6.152, 0.0, -2.205], [-3.076, 0.0, -2.205], [-4.614, 2.664, -2.205], [0.0, 0.0, -2.205], [-1.538, 2.664, -2.205], [-3.076, 5.327, -2.205], [-4.614, -2.664, -0.312], [-6.152, 0.0, -0.312], [-3.076, 0.0, -0.312], [-4.614, 2.664, -0.312], [0.0, 0.0, -0.312], [-1.538, 2.664, -0.312], [-3.076, 5.327, -0.312], [-6.152, -3.552, 0.312], [-1.538, 4.44, 0.312], [-4.614, -0.888, 0.312], [-6.152, 1.776, 0.312], [-1.538, -0.888, 0.312], [-3.076, 1.776, 0.312], [-4.614, 4.44, 0.312], [-6.152, -3.552, 2.199], [-1.538, 4.44, 2.199], [-4.614, -0.888, 2.199], [-6.152, 1.776, 2.199], [-1.538, -0.888, 2.199], [-3.076, 1.776, 2.199], [-4.614, 4.44, 2.199], [-1.538, 0.888, 2.83], [-3.076, 3.552, 2.83], [-6.152, -1.776, 2.83], [-1.538, 6.215, 2.83], [-3.076, -1.776, 2.83], [-4.614, 0.888, 2.83], [-6.152, 3.552, 2.83], [-1.537, 0.888, 4.729], [-3.075, 3.55, 4.726], [-6.151, -1.776, 4.73], [-1.538, 6.214, 4.728], [-3.071, -1.773, 4.726], [-4.614, 0.891, 4.727], [-6.153, 3.557, 4.728], [-6.155, -3.551, 5.356], [-1.54, 4.437, 5.35], [-4.61, -0.886, 5.343], [-6.154, 1.78, 5.344], [-1.534, -0.887, 5.354], [-3.074, 1.775, 5.352], [-4.61, 4.442, 5.346], [-4.606, -0.884, 7.228], [-6.158, 1.783, 7.232], [-4.607, 4.444, 7.234], [-3.076, 1.773, 7.247], [-1.542, 4.436, 7.246], [-1.53, -0.884, 7.252], [-6.157, -3.549, 7.256], [-6.148, 0.002, 7.841], [-4.618, 2.664, 7.854], [-4.61, -2.659, 7.857], [-3.074, 5.334, 7.88], [-3.071, -0.003, 7.88], [-7.686, 2.668, 7.892], [-1.546, 2.664, 7.893], [-6.138, -0.009, 9.712], [-4.606, -2.655, 9.733], [-4.626, 2.666, 9.74], [-3.071, -0.017, 9.782], [-3.078, 5.345, 9.791], [-1.563, 2.66, 9.82], [-7.686, 2.673, 9.824], [-6.143, 1.756, 10.39], [-4.624, 4.441, 10.378], [-1.54, 4.463, 10.395], [-3.118, 1.76, 10.418], [-4.616, -0.9, 10.401], [-6.134, -3.527, 10.43], [-1.535, -0.875, 10.469], [-4.816, -0.837, 12.245], [-6.654, -0.02, 12.523], [-4.141, 1.163, 12.641], [-5.7, -2.69, 12.707], [-4.486, 4.016, 12.81], [-1.264, -0.741, 13.097], [-6.459, 2.429, 13.898], [-2.057, 3.306, 13.954], [-3.775, -1.172, 13.927], [-0.524, 1.445, 14.675], [-3.576, 5.212, 14.721], [-2.807, 0.989, 14.76], [-1.279, 5.61, 14.824], [-4.365, -3.364, 14.821], [-5.125, 0.668, 15.002], [-4.254, 2.905, 15.627], [-5.938, -1.6, 15.648], [-1.279, -0.668, 15.854], [-3.828, 0.15, 17.053], [-5.399, -4.235, 16.984], [-2.283, 4.613, 16.952], [-6.426, 1.159, 17.07], [-1.811, 1.999, 16.945], [-3.328, -2.46, 16.984], [-4.388, 2.858, 18.324], [-5.896, -1.572, 18.32], [-1.235, -0.663, 18.474], [-5.14, 0.662, 19.248], [-0.518, 1.558, 19.216], [-3.567, 5.066, 19.112], [-2.828, 1.129, 19.168], [-4.377, -3.364, 19.166], [-1.259, 5.514, 19.212], [-3.576, -1.13, 19.84], [-6.664, 2.426, 20.166], [-2.037, 3.313, 20.048], [-1.569, 0.612, 21.348], [-4.561, 4.175, 21.185], [-6.23, -0.269, 21.451], [-4.119, 1.551, 21.397], [-5.625, -2.989, 21.413], [-2.614, 5.97, 21.308]]}, "structure_relaxed_in_r2scan": {"lattice_angstrom": [[-1.538, 7.991, 0.0], [-6.152, -5.327, 0.0], [1.619, 2.246, 37.791]], "species": ["Al", "Al", "Al", "Cu", "Cu", "Cu", "Cu", "Cu", "Al", "Cu", "Al", "Al", "Al", "Al", "Al", "Al", "Al", "C", "C", "C", "C", "C", "C", "C", "Si", "Si", "Si", "Si", "Si", "Si", "Si", "C", "C", "C", "C", "C", "C", "C", "Si", "Si", "Si", "Si", "Si", "Si", "Si", "C", "C", "C", "C", "C", "C", "C", "Si", "Si", "Si", "Si", "Si", "Si", "Si", "C", "C", "C", "C", "C", "C", "C", "Si", "Si", "Si", "Si", "Si", "Si", "Si", "C", "C", "C", "C", "C", "C", "C", "Si", "Si", "Si", "Si", "Si", "Si", "Si", "C", "C", "C", "C", "C", "C", "C", "Si", "Si", "Si", "Si", "Si", "Si", "Si", "C", "C", "C", "C", "C", "C", "C", "Si", "Si", "Si", "Si", "Si", "Si", "Si", "C", "C", "C", "C", "C", "C", "C", "Si", "Si", "Si", "Si", "Si", "Si", "Si", "C", "C", "C", "C", "C", "C", "C", "Si", "Si", "Si", "Si", "Si", "Si", "Si", "C", "Al", "Al", "Al", "Al", "Al", "Al", "Al", "Al", "Cu", "Cu", "Cu", "Cu", "Cu", "Cu", "Al", "Al", "Al", "Al", "Al", "Al", "Al", "Al", "Al", "Al", "Al", "Al", "Cu", "Cu", "Cu", "Cu", "Cu", "Cu", "Al", "Al", "Al", "Al", "Al", "Al", "Al", "Al", "Al"], "cartesian_positions_angstrom": [[-5.368, -3.323, -15.254], [-1.364, 6.013, -14.697], [-3.738, 0.986, -15.086], [-3.041, 3.129, -14.114], [-1.286, 1.312, -14.096], [-5.896, 2.64, -14.21], [-4.423, -1.103, -14.07], [-1.926, -0.991, -14.115], [-4.613, 4.86, -14.069], [-6.795, -1.542, -14.046], [-5.938, 0.171, -12.428], [-1.573, 7.904, -12.416], [-2.709, 5.262, -12.379], [-3.127, 0.213, -12.364], [-5.017, -2.793, -12.364], [-4.556, 2.64, -12.253], [-1.644, 2.606, -12.168], [-6.149, 0.014, -10.41], [0.001, -0.005, -10.402], [-3.054, 5.32, -10.409], [-4.64, -2.669, -10.403], [-3.068, 0.006, -10.38], [-4.612, 2.675, -10.316], [-1.545, 2.664, -10.262], [-4.617, -0.887, -9.806], [-4.616, 4.457, -9.801], [-1.532, -0.891, -9.799], [-6.158, 1.777, -9.769], [-1.525, 4.456, -9.754], [-6.15, -3.568, -9.746], [-3.087, 1.768, -9.716], [-4.616, -0.89, -7.894], [-1.538, -0.888, -7.889], [-4.613, 4.452, -7.891], [-6.156, 1.777, -7.873], [-1.533, 4.45, -7.864], [-6.147, -3.559, -7.86], [-3.083, 1.772, -7.841], [-3.076, -1.771, -7.256], [-3.078, 3.56, -7.247], [-6.149, -1.775, -7.247], [-6.145, 3.553, -7.245], [-1.541, 6.222, -7.242], [-4.623, 0.882, -7.243], [-1.537, 0.883, -7.24], [-1.537, 0.886, -5.345], [-3.077, 3.554, -5.349], [-6.151, -1.775, -5.349], [-1.54, 6.218, -5.346], [-3.076, -1.774, -5.354], [-4.618, 0.885, -5.347], [-6.148, 3.552, -5.348], [-6.15, -3.551, -4.727], [-1.539, 4.441, -4.728], [-4.614, -0.889, -4.726], [-6.152, 1.776, -4.726], [-1.54, -0.888, -4.726], [-3.077, 1.775, -4.729], [-4.613, 4.441, -4.727], [-6.152, -3.552, -2.836], [-1.538, 4.44, -2.836], [-4.614, -0.888, -2.836], [-6.152, 1.776, -2.836], [-1.538, -0.888, -2.836], [-3.076, 1.776, -2.836], [-4.614, 4.44, -2.836], [-4.614, -2.664, -2.205], [-6.152, 0.0, -2.205], [-3.076, 0.0, -2.205], [-4.614, 2.664, -2.205], [0.0, 0.0, -2.205], [-1.538, 2.664, -2.205], [-3.076, 5.327, -2.205], [-4.614, -2.664, -0.312], [-6.152, 0.0, -0.312], [-3.076, 0.0, -0.312], [-4.614, 2.664, -0.312], [0.0, 0.0, -0.312], [-1.538, 2.664, -0.312], [-3.076, 5.327, -0.312], [-6.152, -3.552, 0.312], [-1.538, 4.44, 0.312], [-4.614, -0.888, 0.312], [-6.152, 1.776, 0.312], [-1.538, -0.888, 0.312], [-3.076, 1.776, 0.312], [-4.614, 4.44, 0.312], [-6.152, -3.552, 2.199], [-1.538, 4.44, 2.199], [-4.614, -0.888, 2.199], [-6.152, 1.776, 2.199], [-1.538, -0.888, 2.199], [-3.076, 1.776, 2.199], [-4.614, 4.44, 2.199], [-1.538, 0.888, 2.83], [-3.076, 3.552, 2.83], [-6.152, -1.776, 2.83], [-1.538, 6.215, 2.83], [-3.076, -1.776, 2.83], [-4.614, 0.888, 2.83], [-6.152, 3.552, 2.83], [-1.539, 0.892, 4.729], [-3.077, 3.554, 4.726], [-6.153, -1.771, 4.73], [-1.539, 6.217, 4.726], [-3.074, -1.771, 4.724], [-4.615, 0.895, 4.727], [-6.155, 3.56, 4.727], [-6.157, -3.546, 5.355], [-1.541, 4.442, 5.35], [-4.611, -0.882, 5.34], [-6.157, 1.785, 5.34], [-1.536, -0.883, 5.348], [-3.076, 1.78, 5.351], [-4.613, 4.446, 5.342], [-4.61, -0.876, 7.224], [-6.161, 1.792, 7.228], [-4.61, 4.45, 7.23], [-3.077, 1.781, 7.249], [-1.543, 4.446, 7.246], [-1.535, -0.875, 7.243], [-6.16, -3.542, 7.257], [-6.148, 0.014, 7.837], [-4.622, 2.672, 7.847], [-4.61, -2.651, 7.85], [-3.077, 5.346, 7.871], [-3.073, 0.001, 7.873], [-7.693, 2.675, 7.885], [-1.548, 2.675, 7.896], [-6.136, 0.017, 9.714], [-4.608, -2.647, 9.728], [-4.634, 2.678, 9.738], [-3.075, -0.008, 9.776], [-3.08, 5.358, 9.782], [-1.566, 2.682, 9.832], [-7.696, 2.685, 9.821], [-6.153, 1.785, 10.375], [-4.62, 4.449, 10.369], [-1.54, 4.489, 10.399], [-3.128, 1.768, 10.41], [-4.622, -0.891, 10.385], [-6.136, -3.512, 10.426], [-1.542, -0.869, 10.467], [-4.837, -0.837, 12.242], [-6.701, -0.12, 12.573], [-4.062, 1.132, 12.662], [-5.693, -2.73, 12.716], [-4.423, 4.066, 12.798], [-1.282, -0.798, 13.078], [-6.409, 2.4, 13.675], [-2.041, 3.279, 13.981], [-3.801, -1.191, 13.937], [-0.49, 1.356, 14.669], [-3.574, 5.213, 14.728], [-2.786, 0.962, 14.788], [-1.274, 5.615, 14.845], [-4.36, -3.404, 14.814], [-5.125, 0.69, 14.99], [-4.268, 2.899, 15.63], [-5.919, -1.602, 15.636], [-1.277, -0.704, 15.859], [-3.843, 0.138, 17.038], [-5.362, -4.282, 17.012], [-2.316, 4.596, 16.959], [-6.438, 1.126, 17.078], [-1.784, 1.991, 16.921], [-3.332, -2.466, 16.995], [-4.397, 2.877, 18.354], [-5.876, -1.568, 18.341], [-1.255, -0.68, 18.476], [-5.143, 0.667, 19.258], [-0.528, 1.548, 19.179], [-3.576, 5.076, 19.175], [-2.841, 1.126, 19.124], [-4.386, -3.345, 19.224], [-1.26, 5.5, 19.214], [-3.575, -1.106, 19.944], [-6.681, 2.426, 20.169], [-2.04, 3.297, 20.05], [-1.573, 0.609, 21.375], [-4.548, 4.133, 21.215], [-6.229, -0.303, 21.516], [-4.126, 1.502, 21.436], [-5.66, -2.98, 21.447], [-2.591, 5.973, 21.353]]}}, {"contact_face": "(110)", "contact_strains_percent": [-3.9, -5.8], "area_angstrom2": 73.7, "formula": "C81Al50Cu24Si81", "electron_barrier_eV": 1.33, "hole_barrier_eV": 1.81, "interface_energy_J_per_m2": 1.36, "rough_electron_barrier_at_the_opposite_face_eV": 2.02, "k_mesh": [4, 4, 1], "largest_force_eV_per_angstrom": 0.093, "relaxation_settled": true, "thickest_mixed_layer_angstrom": 0.0, "contact_atoms": 74, "contact_atoms_over_3.6_angstrom_from_the_semiconductors": 55, "structure_from_the_learned_potential": {"lattice_angstrom": [[9.227, 0.0, 0.0], [-4.614, 7.991, 0.0], [0.94, -1.279, 37.4]], "species": ["Al", "Al", "Al", "Al", "Cu", "Cu", "Cu", "Cu", "Cu", "Cu", "Cu", "Cu", "Al", "Al", "Al", "Al", "Al", "Al", "Al", "Al", "Al", "C", "C", "C", "C", "C", "C", "C", "C", "C", "Si", "Si", "Si", "Si", "Si", "Si", "Si", "Si", "Si", "C", "C", "C", "C", "C", "C", "C", "C", "C", "Si", "Si", "Si", "Si", "Si", "Si", "Si", "Si", "Si", "C", "C", "C", "C", "C", "C", "C", "C", "C", "Si", "Si", "Si", "Si", "Si", "Si", "Si", "Si", "Si", "C", "C", "C", "C", "C", "C", "C", "C", "C", "Si", "Si", "Si", "Si", "Si", "Si", "Si", "Si", "Si", "C", "C", "C", "C", "C", "C", "C", "C", "C", "Si", "Si", "Si", "Si", "Si", "Si", "Si", "Si", "Si", "C", "C", "C", "C", "C", "C", "C", "C", "C", "Si", "Si", "Si", "Si", "Si", "Si", "Si", "Si", "Si", "C", "C", "C", "C", "C", "C", "C", "C", "C", "Si", "Si", "Si", "Si", "Si", "Si", "Si", "Si", "Si", "C", "C", "C", "C", "C", "C", "C", "C", "C", "Si", "Si", "Si", "Si", "Si", "Si", "Si", "Si", "Si", "C", "C", "C", "C", "C", "C", "C", "C", "C", "Si", "Si", "Si", "Si", "Si", "Si", "Si", "Si", "Si", "Al", "Al", "Al", "Al", "Al", "Cu", "Cu", "Al", "Al", "Al", "Cu", "Cu", "Al", "Cu", "Cu", "Cu", "Cu", "Al", "Al", "Al", "Al", "Al", "Al", "Al", "Al", "Al", "Al", "Al", "Al", "Al", "Al", "Al", "Al", "Cu", "Cu", "Cu", "Cu", "Cu", "Cu", "Cu", "Cu", "Al", "Al", "Al", "Al", "Al", "Al", "Al", "Al", "Al", "Al", "Al", "Al"], "cartesian_positions_angstrom": [[-1.692, 5.3, -14.902], [0.735, 1.367, -14.832], [5.346, 1.246, -14.818], [1.702, 5.295, -14.471], [3.903, 4.096, -14.297], [3.88, 6.615, -14.22], [3.038, 1.572, -13.996], [-0.22, 7.093, -14.027], [7.666, 1.077, -13.994], [6.312, 3.382, -13.998], [-2.894, 7.241, -13.977], [-0.227, 3.496, -13.994], [1.641, 7.741, -12.48], [4.537, 2.718, -12.377], [1.632, 2.877, -12.461], [0.095, 5.307, -12.349], [-3.342, 5.319, -12.498], [-0.027, -0.025, -12.358], [3.066, 5.303, -12.262], [-1.491, 7.995, -12.229], [-1.546, 2.642, -12.222], [1.537, 7.977, -10.444], [4.614, 2.654, -10.39], [1.536, 2.672, -10.43], [-0.012, 5.326, -10.374], [-3.094, 5.325, -10.455], [-0.001, 0.008, -10.382], [3.076, 5.325, -10.303], [-1.538, 7.99, -10.313], [7.686, 2.66, -10.314], [6.141, 1.754, -9.792], [3.071, 7.108, -9.775], [3.068, 1.788, -9.781], [4.617, 4.433, -9.776], [0.01, 7.1, -9.774], [1.529, 4.436, -9.768], [0.014, 1.78, -9.78], [-1.559, 4.451, -9.792], [-3.086, 7.091, -9.789], [6.145, 1.764, -7.886], [3.073, 7.109, -7.876], [4.62, 4.435, -7.876], [3.072, 1.782, -7.88], [0.004, 7.1, -7.877], [1.53, 4.435, -7.871], [-3.082, 7.095, -7.885], [-1.549, 4.444, -7.886], [0.006, 1.776, -7.879], [4.611, 6.213, -7.251], [7.69, 0.889, -7.251], [6.15, 3.544, -7.252], [4.61, 0.885, -7.249], [1.539, 0.884, -7.253], [-1.541, 6.214, -7.252], [1.538, 6.214, -7.247], [3.075, 3.553, -7.247], [-0.007, 3.552, -7.251], [1.538, 6.215, -5.348], [4.613, 0.887, -5.349], [3.075, 3.551, -5.348], [4.613, 6.214, -5.351], [7.69, 0.889, -5.35], [6.152, 3.548, -5.351], [-1.538, 6.215, -5.351], [1.538, 0.886, -5.352], [-0.004, 3.551, -5.35], [3.076, 7.102, -4.73], [6.152, 1.774, -4.729], [4.614, 4.438, -4.73], [-3.076, 7.102, -4.73], [0.0, 1.775, -4.73], [-1.54, 4.439, -4.73], [-0.001, 7.102, -4.729], [3.075, 1.774, -4.729], [1.536, 4.439, -4.729], [3.076, 7.103, -2.836], [6.152, 1.776, -2.836], [4.614, 4.44, -2.836], [-3.076, 7.103, -2.836], [0.0, 1.776, -2.836], [-1.538, 4.44, -2.836], [0.0, 7.103, -2.836], [3.076, 1.776, -2.836], [1.538, 4.44, -2.836], [0.0, 0.0, -2.205], [7.69, 2.664, -2.205], [6.152, 5.327, -2.205], [-1.538, 7.991, -2.205], [1.538, 2.664, -2.205], [0.0, 5.327, -2.205], [1.538, 7.991, -2.205], [4.614, 2.664, -2.205], [3.076, 5.327, -2.205], [0.0, 0.0, -0.312], [7.69, 2.664, -0.312], [6.152, 5.327, -0.312], [-1.538, 7.991, -0.312], [1.538, 2.664, -0.312], [0.0, 5.327, -0.312], [1.538, 7.991, -0.312], [4.614, 2.664, -0.312], [3.076, 5.327, -0.312], [3.076, 7.103, 0.312], [6.152, 1.776, 0.312], [4.614, 4.44, 0.312], [-3.076, 7.103, 0.312], [0.0, 1.776, 0.312], [-1.538, 4.44, 0.312], [0.0, 7.103, 0.312], [3.076, 1.776, 0.312], [1.538, 4.44, 0.312], [3.076, 7.103, 2.199], [6.152, 1.776, 2.199], [4.614, 4.44, 2.199], [-3.076, 7.103, 2.199], [0.0, 1.776, 2.199], [-1.538, 4.44, 2.199], [0.0, 7.103, 2.199], [3.076, 1.776, 2.199], [1.538, 4.44, 2.199], [1.538, 6.215, 2.83], [4.614, 0.888, 2.83], [3.076, 3.552, 2.83], [4.614, 6.215, 2.83], [7.69, 0.888, 2.83], [6.152, 3.552, 2.83], [-1.538, 6.215, 2.83], [1.538, 0.888, 2.83], [0.0, 3.552, 2.83], [1.538, 6.217, 4.728], [4.615, 0.888, 4.728], [3.077, 3.554, 4.727], [4.616, 6.216, 4.727], [7.691, 0.889, 4.729], [6.154, 3.555, 4.727], [-1.537, 6.216, 4.728], [1.537, 0.89, 4.728], [0.002, 3.551, 4.728], [3.077, 7.103, 5.346], [6.152, 1.779, 5.346], [4.616, 4.441, 5.35], [-3.075, 7.105, 5.346], [0.0, 1.777, 5.356], [-1.535, 4.44, 5.348], [0.0, 7.103, 5.351], [3.076, 1.778, 5.346], [1.539, 4.44, 5.349], [1.54, 4.437, 7.238], [3.076, 1.779, 7.235], [6.15, 1.778, 7.236], [3.079, 7.102, 7.237], [-3.074, 7.106, 7.242], [-1.534, 4.443, 7.245], [-0.0, 7.106, 7.249], [4.618, 4.444, 7.248], [0.002, 1.777, 7.254], [1.546, 7.996, 7.86], [7.684, 2.667, 7.865], [4.613, 7.987, 7.869], [3.072, 0.013, 7.869], [-3.068, 5.333, 7.866], [0.01, 5.322, 7.87], [4.608, 2.663, 7.867], [3.07, 5.325, 7.869], [1.548, 2.668, 7.884], [6.166, 0.012, 9.758], [7.679, 2.67, 9.773], [4.596, 2.66, 9.764], [3.062, 5.317, 9.766], [3.072, 0.024, 9.774], [0.019, 5.316, 9.778], [4.608, 7.981, 9.78], [1.545, 2.669, 9.781], [-3.062, 5.337, 9.792], [0.006, 7.11, 10.332], [-0.006, 1.776, 10.365], [4.592, 4.429, 10.362], [6.137, 1.784, 10.401], [3.069, 7.087, 10.406], [-3.067, 7.145, 10.409], [-1.498, 4.43, 10.412], [1.544, 4.428, 10.505], [3.069, 1.787, 10.502], [6.142, 5.324, 12.285], [-0.131, 7.09, 12.709], [0.254, 1.924, 12.758], [5.699, 1.966, 12.837], [2.974, 6.583, 12.848], [1.568, 4.263, 12.967], [2.968, 1.856, 12.966], [3.981, 4.061, 12.929], [-0.87, 4.27, 13.198], [-2.909, 7.762, 13.213], [4.952, 5.998, 14.433], [6.139, 3.95, 14.433], [6.302, 0.101, 14.541], [7.689, 2.212, 14.556], [8.84, 0.221, 14.578], [0.506, 5.88, 14.643], [3.768, 0.159, 14.699], [1.343, 2.484, 15.028], [-1.899, 5.985, 15.277], [4.383, 2.41, 15.204], [2.74, 5.22, 15.196], [5.062, 4.692, 16.688], [7.445, 0.73, 16.77], [0.43, 4.672, 16.796], [2.723, 0.701, 16.875], [-4.114, 7.335, 16.747], [-1.85, 3.413, 16.729], [0.476, 7.393, 16.79], [2.804, 3.386, 17.082], [2.738, 6.048, 17.95], [5.064, 2.012, 17.96], [-1.898, 6.026, 18.039], [0.471, 2.032, 17.951], [8.529, 0.026, 18.966], [6.158, 3.997, 18.941], [3.91, 0.052, 19.014], [1.56, 4.048, 18.994], [5.007, 5.985, 18.956], [7.379, 2.023, 18.914], [0.422, 6.059, 18.93], [2.76, 2.042, 19.082], [1.589, -0.007, 19.881], [-0.753, 4.05, 19.811], [6.219, 0.051, 19.89], [3.886, 4.038, 20.115], [3.892, 6.616, 21.172], [6.284, 2.674, 21.094], [-0.7, 6.769, 21.312], [1.432, 2.661, 21.033], [-0.727, 1.268, 21.297], [-2.946, 5.38, 21.115], [3.911, 1.45, 21.199], [1.562, 5.444, 21.027]]}, "structure_relaxed_in_r2scan": {"lattice_angstrom": [[9.227, 0.0, 0.0], [-4.614, 7.991, 0.0], [0.854, -1.261, 37.409]], "species": ["Al", "Al", "Al", "Al", "Cu", "Cu", "Cu", "Cu", "Cu", "Cu", "Cu", "Cu", "Al", "Al", "Al", "Al", "Al", "Al", "Al", "Al", "Al", "C", "C", "C", "C", "C", "C", "C", "C", "C", "Si", "Si", "Si", "Si", "Si", "Si", "Si", "Si", "Si", "C", "C", "C", "C", "C", "C", "C", "C", "C", "Si", "Si", "Si", "Si", "Si", "Si", "Si", "Si", "Si", "C", "C", "C", "C", "C", "C", "C", "C", "C", "Si", "Si", "Si", "Si", "Si", "Si", "Si", "Si", "Si", "C", "C", "C", "C", "C", "C", "C", "C", "C", "Si", "Si", "Si", "Si", "Si", "Si", "Si", "Si", "Si", "C", "C", "C", "C", "C", "C", "C", "C", "C", "Si", "Si", "Si", "Si", "Si", "Si", "Si", "Si", "Si", "C", "C", "C", "C", "C", "C", "C", "C", "C", "Si", "Si", "Si", "Si", "Si", "Si", "Si", "Si", "Si", "C", "C", "C", "C", "C", "C", "C", "C", "C", "Si", "Si", "Si", "Si", "Si", "Si", "Si", "Si", "Si", "C", "C", "C", "C", "C", "C", "C", "C", "C", "Si", "Si", "Si", "Si", "Si", "Si", "Si", "Si", "Si", "C", "C", "C", "C", "C", "C", "C", "C", "C", "Si", "Si", "Si", "Si", "Si", "Si", "Si", "Si", "Si", "Al", "Al", "Al", "Al", "Al", "Cu", "Cu", "Al", "Al", "Al", "Cu", "Cu", "Al", "Cu", "Cu", "Cu", "Cu", "Al", "Al", "Al", "Al", "Al", "Al", "Al", "Al", "Al", "Al", "Al", "Al", "Al", "Al", "Al", "Al", "Cu", "Cu", "Cu", "Cu", "Cu", "Cu", "Cu", "Cu", "Al", "Al", "Al", "Al", "Al", "Al", "Al", "Al", "Al", "Al", "Al", "Al"], "cartesian_positions_angstrom": [[-1.637, 5.318, -14.922], [0.751, 1.352, -14.862], [5.349, 1.292, -14.838], [1.668, 5.315, -14.42], [3.889, 4.102, -14.328], [3.895, 6.658, -14.221], [3.046, 1.549, -13.978], [-0.221, 7.135, -14.021], [7.681, 1.116, -14.004], [6.347, 3.41, -14.012], [-2.875, 7.235, -13.98], [-0.219, 3.484, -13.998], [1.673, 7.731, -12.474], [4.549, 2.75, -12.378], [1.622, 2.851, -12.434], [0.089, 5.314, -12.334], [-3.336, 5.332, -12.481], [-0.015, -0.017, -12.336], [3.085, 5.313, -12.257], [-1.511, 7.977, -12.2], [-1.535, 2.672, -12.206], [1.541, 7.975, -10.44], [4.612, 2.656, -10.394], [1.538, 2.669, -10.413], [-0.007, 5.324, -10.366], [-3.092, 5.328, -10.44], [0.003, 0.01, -10.368], [3.078, 5.324, -10.299], [-1.536, 7.988, -10.297], [7.685, 2.662, -10.304], [6.142, 1.755, -9.79], [3.075, 7.111, -9.768], [3.07, 1.786, -9.77], [4.622, 4.431, -9.77], [0.014, 7.099, -9.766], [1.532, 4.432, -9.76], [0.011, 1.781, -9.766], [-1.556, 4.45, -9.779], [-3.085, 7.092, -9.771], [6.144, 1.765, -7.884], [3.074, 7.108, -7.871], [4.618, 4.434, -7.872], [3.072, 1.782, -7.872], [0.008, 7.101, -7.87], [1.533, 4.436, -7.866], [-3.082, 7.096, -7.873], [-1.546, 4.447, -7.879], [0.006, 1.777, -7.871], [4.612, 6.212, -7.246], [7.689, 0.89, -7.249], [6.151, 3.546, -7.25], [4.611, 0.886, -7.247], [1.538, 0.886, -7.246], [-1.539, 6.216, -7.247], [1.54, 6.214, -7.242], [3.075, 3.552, -7.244], [-0.006, 3.553, -7.247], [1.539, 6.214, -5.346], [4.613, 0.887, -5.348], [3.076, 3.552, -5.346], [4.613, 6.213, -5.348], [7.689, 0.888, -5.35], [6.152, 3.548, -5.35], [-1.537, 6.215, -5.348], [1.538, 0.886, -5.348], [-0.002, 3.552, -5.348], [3.076, 7.103, -4.728], [6.151, 1.775, -4.728], [4.614, 4.438, -4.728], [-3.076, 7.102, -4.728], [-0.001, 1.776, -4.729], [-1.539, 4.439, -4.728], [0.0, 7.103, -4.727], [3.076, 1.775, -4.728], [1.537, 4.439, -4.727], [3.076, 7.103, -2.836], [6.152, 1.776, -2.836], [4.614, 4.44, -2.836], [-3.076, 7.103, -2.836], [0.0, 1.776, -2.836], [-1.538, 4.44, -2.836], [0.0, 7.103, -2.836], [3.076, 1.776, -2.836], [1.538, 4.44, -2.836], [0.0, 0.0, -2.205], [7.69, 2.664, -2.205], [6.152, 5.327, -2.205], [-1.538, 7.991, -2.205], [1.538, 2.664, -2.205], [0.0, 5.327, -2.205], [1.538, 7.991, -2.205], [4.614, 2.664, -2.205], [3.076, 5.327, -2.205], [0.0, 0.0, -0.312], [7.69, 2.664, -0.312], [6.152, 5.327, -0.312], [-1.538, 7.991, -0.312], [1.538, 2.664, -0.312], [0.0, 5.327, -0.312], [1.538, 7.991, -0.312], [4.614, 2.664, -0.312], [3.076, 5.327, -0.312], [3.076, 7.103, 0.312], [6.152, 1.776, 0.312], [4.614, 4.44, 0.312], [-3.076, 7.103, 0.312], [0.0, 1.776, 0.312], [-1.538, 4.44, 0.312], [0.0, 7.103, 0.312], [3.076, 1.776, 0.312], [1.538, 4.44, 0.312], [3.076, 7.103, 2.199], [6.152, 1.776, 2.199], [4.614, 4.44, 2.199], [-3.076, 7.103, 2.199], [0.0, 1.776, 2.199], [-1.538, 4.44, 2.199], [0.0, 7.103, 2.199], [3.076, 1.776, 2.199], [1.538, 4.44, 2.199], [1.538, 6.215, 2.83], [4.614, 0.888, 2.83], [3.076, 3.552, 2.83], [4.614, 6.215, 2.83], [7.69, 0.888, 2.83], [6.152, 3.552, 2.83], [-1.538, 6.215, 2.83], [1.538, 0.888, 2.83], [0.0, 3.552, 2.83], [1.54, 6.212, 4.727], [4.616, 0.885, 4.727], [3.078, 3.55, 4.726], [4.616, 6.212, 4.725], [7.693, 0.885, 4.728], [6.155, 3.55, 4.726], [-1.535, 6.213, 4.727], [1.54, 0.885, 4.727], [0.002, 3.548, 4.728], [3.078, 7.099, 5.347], [6.154, 1.774, 5.346], [4.616, 4.437, 5.346], [-3.075, 7.1, 5.343], [0.003, 1.772, 5.352], [-1.534, 4.437, 5.345], [0.003, 7.1, 5.35], [3.077, 1.774, 5.345], [1.54, 4.435, 5.348], [1.541, 4.431, 7.237], [3.077, 1.774, 7.232], [6.155, 1.774, 7.236], [3.08, 7.095, 7.238], [-3.075, 7.097, 7.237], [-1.53, 4.437, 7.241], [0.004, 7.099, 7.246], [4.618, 4.435, 7.242], [0.006, 1.77, 7.249], [1.549, 7.991, 7.863], [7.693, 2.661, 7.865], [4.614, 7.982, 7.869], [3.074, 0.004, 7.858], [-3.068, 5.322, 7.852], [0.013, 5.317, 7.874], [4.612, 2.655, 7.863], [3.072, 5.318, 7.869], [1.548, 2.662, 7.887], [6.168, 0.004, 9.759], [7.694, 2.663, 9.768], [4.606, 2.65, 9.756], [3.067, 5.31, 9.762], [3.07, 0.005, 9.749], [0.022, 5.315, 9.782], [4.61, 7.974, 9.782], [1.551, 2.659, 9.787], [-3.064, 5.32, 9.78], [0.002, 7.104, 10.341], [0.007, 1.769, 10.388], [4.586, 4.415, 10.367], [6.15, 1.784, 10.396], [3.071, 7.076, 10.414], [-3.064, 7.126, 10.381], [-1.496, 4.426, 10.404], [1.55, 4.42, 10.502], [3.079, 1.766, 10.47], [6.12, 5.331, 12.309], [-0.144, 7.424, 12.694], [0.216, 1.941, 12.8], [5.785, 2.009, 12.828], [2.954, 6.586, 12.849], [1.582, 4.222, 12.914], [3.044, 1.787, 12.855], [3.984, 4.043, 12.999], [-0.869, 4.288, 13.217], [-2.959, 7.784, 13.264], [4.921, 6.01, 14.476], [6.137, 3.97, 14.44], [6.283, 0.1, 14.533], [7.645, 2.208, 14.587], [8.798, 0.231, 14.569], [0.456, 5.943, 14.559], [3.672, 0.161, 14.785], [1.644, 2.463, 14.919], [-1.904, 5.951, 15.325], [4.56, 2.32, 15.315], [2.665, 5.266, 15.19], [5.068, 4.708, 16.695], [7.411, 0.752, 16.786], [0.43, 4.675, 16.747], [2.694, 0.69, 16.955], [-4.166, 7.358, 16.746], [-1.864, 3.43, 16.753], [0.448, 7.398, 16.789], [2.81, 3.393, 17.059], [2.704, 6.081, 17.937], [5.065, 2.002, 18.044], [-1.928, 6.023, 18.092], [0.471, 2.069, 17.946], [8.518, 0.043, 18.958], [6.136, 4.009, 18.964], [3.878, 0.04, 19.053], [1.598, 4.072, 19.008], [4.959, 5.982, 18.982], [7.382, 2.041, 18.938], [0.419, 6.057, 18.903], [2.773, 2.071, 19.093], [1.562, 0.015, 19.877], [-0.745, 4.057, 19.82], [6.206, 0.054, 19.884], [3.871, 4.03, 20.311], [3.85, 6.674, 21.175], [6.241, 2.651, 21.087], [-0.75, 6.768, 21.328], [1.432, 2.658, 21.054], [-0.749, 1.321, 21.305], [-2.992, 5.394, 21.132], [3.861, 1.4, 21.221], [1.503, 5.466, 21.044]]}}], "notes_on_the_results": {"notes": ["the search could add or remove atoms at the chemical potentials given, as if from a reservoir, and the interface energy includes what that gained; had the two crystals been their only source, with pure elements left over, the same cells would give 1.52 J/m², or less if those elements reacted in turn"]}, "run_times": ["structure search with the learned potential PET-MAD, 2 runs (185 to 236 atoms): 998 to 1,416 s each on 16 vCPUs (AMD EPYC).", "r²SCAN relaxation in our DFT code, 2 runs (185 to 236 atoms): 102 to 205 s each on 16 vCPUs (AMD EPYC).", "r²SCAN single point in our DFT code (185 atoms): 915 s on 16 vCPUs (Intel Xeon).", "r²SCAN single point in our DFT code (236 atoms): 230 s on 16 vCPUs (AMD EPYC)."]}